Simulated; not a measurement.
{"formula": "VNiPt", "space_group": "Pmmm", "property": "optical response and colour of a metal", "method": {"name": "r²SCAN", "program": "dft", "known_error": "In our tests on 21 metals, its reflectance near 633 nm missed the measured one by 4 percentage points in the median, but by 19 to 28 in copper, TiN and AuAl₂, and in an earlier test by 38 in VN."}, "notes": ["The spectrum is that of independent particles, without local fields or spin–orbit coupling. The free electrons' damping isn't calculated, but taken as 0.1 eV. The transitions between bands are smeared by 0.1 eV, and their lifetimes, which would smooth peaks and dips, are left out.", "A reflectance is a flat surface's at normal incidence, and the colour is that of its mirror reflection in daylight. They and ε are means over polarisations. The film is free-standing and has that mean ε, and the sunlight is AM1.5G. The sphere is far smaller than the wavelength, and a value for a range is a mean over photon energy.", "These are the figures of the magnetic order that is given, and can change much with that order. The plasma energy and colour can be far off if the moments are false.", "The lowest plasmon is taken as the first energy at which ε₁ rises through zero with an ε₂ under 2, or under 5 if that zero is sharp. The strongest peak of energy loss can lie far higher. Over 8 eV ε₁ often grazes zero, so the plasmon can be many eV wide, and another zero could have counted. Its energy hasn't been tested against measurement."], "caution": "The crystal's structure or ground state is in some doubt; see the notes after the results.", "structure": {"cell": {"a": 2.676, "b": 3.591, "c": 8.024}, "sites": [["V", "1a", 0, 0, 0], ["V", "1h", 0.5, 0.5, 0.5], ["Ni", "2q", 0, 0, 0.3479], ["Pt", "2t", 0.5, 0.5, 0.1749]], "relaxed_in": "r²SCAN", "starting_structure": "a calculated one from the Open Quantum Materials Database"}, "values": {"unscreened_plasma_energy_of_free_electrons_eV": 4.76, "least_unscreened_plasma_energy_over_polarisations_eV": 2.48, "polarisation_of_plasmon_and_onset": "along a", "lowest_plasmon_eV": 12.25, "interband_onset_eV": null, "reflectance_percent": {"450 nm": 67, "550 nm": 65, "633 nm": 64, "650 nm": 63}, "permittivity_at_633_nm": {"ε1": 6.9, "ε2": 44}, "interband_ε2": {"0.5 eV": 48, "0.75 eV": 34, "1 eV": 38, "1.25 eV": 39, "1.5 eV": 37, "2 eV": 43, "3 eV": 25, "5 eV": 7.6}, "colour_CIELAB": {"L*": 84, "a*": 0, "b*": -2, "C*": 2}, "sunlight_absorbed_by_an_opaque_piece_percent": 36, "daylight_through_a_10_nm_film_percent": 9, "width_of_hyperbolic_range_eV": 0.0, "absorption_of_a_small_sphere_in_water_um2_per_um3": {"400 to 700 nm": 7.4, "700 to 1350 nm": 3.1}, "mean_interband_ε2_from_800_to_2500_nm": 38}, "ground_state": {"method": "r²SCAN", "program": "dft", "energy_above_hull_meV_per_atom": 39, "magnetic_order": "ferromagnetic", "kind_of_order_is_decided_in_this_method": false}, "notes_on_the_results": {"notes": ["The free electrons' plasma energy is 4.76 eV (6.3 along a, 4.8 along b and 2.5 along c). The plasmon is given for light polarised along a, where the crystal conducts best. That polarisation's ε₁ first rises through zero at 1.37 eV, but with an ε₂ of 32 that is too damped to count as a plasmon. The lowest zero that is sharp, or has little loss, is the plasmon at 12.25 eV.", "Up to 8 eV, the mean ε₂ of the transitions between bands has a local peak of 44 at 2.0 eV. For light polarised along a, the ε₂ of the transitions between bands is already over 1 at 0.3 eV, the lowest energy that is looked at, so no onset is given. A clear window, in which it stays under 1 just above the plasmon, is looked for only where the plasmon lies under 5 eV.", "At 633 nm, depending on the polarisation, it reflects 61% along a, 65% along b and 64% along c, a contrast of 4 points.", "The absorption of a small sphere of it in water has no strong, clear peak between 0.5 and 5 eV, but rises to 68 μm² per μm³ by 5 eV. The sphere's plasmon needs ε₁ near −3.5 and a small ε₂.", "From 0.3 eV, the lowest energy that is looked at, to 1.36 eV, ε₁ is negative for one polarisation and positive for another, and that is the widest of several such stretches. But to count as hyperbolic it has to be larger in size than ε₂ in both, and no such range is 0.05 eV wide. Within that stretch it comes nearest at 0.77 eV, where ε is −28 + 41i along a, 4.0 + 45i along b and 21 + 30i along c.", "The remaining notes are on the crystal's structure and ground state.", "Another structure of this formula, one from OQMD in space group Imm2, lies 11 meV per atom below the crystal.", "The magnetic order is undecided, since the lowest states are too close to rank with confidence. DFT often gives a metal weak moments that the real one lacks, so this one's may not be real."]}, "run_times": {"this_property": ["r²SCAN single point with independent-particle optics (6 atoms, 1,120 k-points, 560-point k-mesh for the optics, 107 bands, k·p interpolation between the k-points, spin-polarised): 3.2 min on 4 vCPUs (AMD EPYC)."]}}